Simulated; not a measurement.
{"material": "amorphous SiO₂/largely crystalline HfO₂ with an oxide layer of 75% Pb and 25% Th", "family": "dipole layers between amorphous silica and largely crystalline hafnia", "design": {"dopant": "Pb", "codopant": "Th", "share": 25}, "added_cations_1e14_per_cm2": {"Pb": 5.44, "Th": 1.81}, "method": "Learned potentials made this structure. NEP89 quenched the two films, and PET-MAD relaxed them, and then, with every mass set to 25 u, melted the middle of the stack at 5000 K, held it at 3200 K for 4.5 ps, cooled it to 1400 K in 9 ps and then to 100 K, and relaxed it. r²SCAN at 500 eV (PAW, Γ point, dipole correction) then relaxed it for up to 12 steps, towards 0.12 eV/Å. Atoms tagged 0 stayed where the potentials put them, and those tagged 2 moved as one body. The undoped stacks' and crystalline oxides' values were calculated beforehand in the DFT code, with the same PAW files. A threshold shift is the vacuum step of a blank, which is the same stack with a layer of HfO₂, less this stack's.", "check_against_measurements": "This method missed its check: for six elements, differences between mean shifts were 0.32 V off, where 0.25 was allowed and predicting no change gives 0.44. That supports a large change's direction, and not its size. The other quantities are unchecked. No measured shift was compared for Pb. No measured shift was compared for Th.", "limits": "There is no silicon channel, gate metal or fixed charge, and the layer was put at the interface by hand. The potentials have no explicit long-range electrostatics. PET-MAD's energies favour large dipoles more than r²SCAN's do, so it probably exaggerates differences between layers. The slab's free faces can set its gap. The melt's height is fixed by an assumed volume for each oxide, which the added thickness mostly repeats.", "note": "This is one small glass. Its step scatters from glass to glass by 0.6 to 1.2 V, depending on the layer, so only the mean of many is a prediction. A state's shares are as the DFT code divides it among the atoms, and another division would give other shares.", "zero_of_the_shifts": "The blank only adds HfO₂ to HfO₂, which should shift nothing, yet its vacuum step lies 0.26 ± 0.05 V from that of the stack with no layer, for an unknown cause. So the zero of these shifts is unsure by about that much, and those from the blank were mostly more negative than the measured ones.", "threshold_shift_of_all_cells_V": {"mean": -0.705, "standard_error": 0.078, "cells": 128, "mean_from_the_stack_with_no_layer": -0.44}, "r2SCAN": {"vacuum_step_hafnia_less_silica_eV": -0.734, "slab_gap_eV": 3.319, "highest_filled_state_shares": {"Si": 0.0, "O": 0.85, "Hf": 0.03, "Pb": 0.09, "Th": 0.03}, "lowest_empty_state_shares": {"Si": 0.02, "O": 0.35, "Hf": 0.01, "Pb": 0.62, "Th": 0.0}, "threshold_shift_V": -1.05, "largest_force_left_eV_per_angstrom": 0.116, "dopants": {"Pb": {"effective_coordination_number": 2.98, "oxygen_bond_angstrom": 2.284, "share_of_its_oxygens_on_Si": 0.5, "share_of_its_oxygens_on_Hf": 0.43}, "Th": {"effective_coordination_number": 6.18, "oxygen_bond_angstrom": 2.365, "share_of_its_oxygens_on_Si": 0.21, "share_of_its_oxygens_on_Hf": 0.71}}, "Si_O_Si_bridges": 43, "oxygens_on_one_Si": 10, "O_O_bonds": 0}, "structure_from_the_learned_potentials": {"cell_angstrom": [10.5, 10.5, 30.0], "elements": "Si Si Si O O Si O Si O O O O O Si O Si O Si O O O Si O O Si O O O O O Si Si Si O Si Si O Si O O O O Si O Si O O O O O Si Si O O O Si Si O O O Si O O Si O O O O O O O O O O Hf O Hf Hf Hf O O Hf O O O O O O Hf Hf O Hf Hf O O Hf Hf O O Hf Hf Hf O O O Hf O Hf O Hf Hf O O O O O Hf O O Hf O O O O O O O O O O Hf O O O O O Hf O O Hf O O O Hf O O O Pb Th O O O Pb O Th O O O Pb Pb Pb Pb", "tags": "011111111000010101011101111100100011001111100111110000000001000010010111211122221121122112212122121221212111221211121122111121211211222121222221111111111111111111", "positions_angstrom": [[6.223, 4.49, 6.636], [5.96, 4.186, 9.759], [8.442, 2.61, 10.761], [2.326, 4.658, 11.516], [6.91, 10.219, 10.99], [1.369, 5.69, 10.69], [1.06, 5.002, 9.262], [9.425, 7.23, 11.594], [10.411, 5.94, 11.387], [4.187, 0.811, 5.985], [7.568, 8.087, 6.087], [6.368, 3.982, 8.164], [7.666, 4.291, 5.888], [4.189, 9.125, 16.53], [9.73, 7.758, 7.568], [3.376, 0.474, 11.616], [4.166, 2.169, 8.179], [6.702, 9.18, 14.791], [9.373, 4.705, 7.822], [8.655, 2.064, 12.244], [0.366, 8.243, 15.707], [1.609, 7.231, 15.854], [4.89, 8.663, 6.44], [8.081, 7.197, 10.618], [5.808, 9.358, 11.884], [5.92, 5.772, 10.002], [9.02, 7.33, 13.119], [2.959, 2.007, 12.025], [3.679, 10.112, 8.279], [10.27, 10.38, 7.296], [7.435, 0.093, 9.446], [9.988, 9.17, 8.309], [6.169, 7.696, 6.896], [6.127, 0.39, 8.46], [6.558, 7.231, 10.004], [3.554, 3.58, 11.758], [9.416, 6.224, 5.538], [9.2, 7.764, 6.033], [9.736, 3.413, 10.196], [4.264, 4.034, 13.141], [4.453, 10.084, 12.488], [10.365, 8.552, 11.208], [1.336, 8.695, 10.481], [8.571, 9.499, 8.986], [10.389, 3.931, 8.835], [5.511, 8.088, 10.936], [8.248, 1.456, 9.628], [7.133, 3.564, 10.673], [2.035, 7.212, 10.584], [7.59, 0.028, 14.814], [9.216, 4.729, 6.192], [3.746, 9.859, 6.658], [6.428, 7.874, 8.519], [5.076, 3.48, 6.03], [2.205, 9.547, 6.118], [0.645, 10.102, 5.962], [0.906, 2.618, 6.293], [0.977, 9.071, 8.93], [0.717, 1.18, 5.49], [4.554, 3.652, 10.448], [3.995, 2.358, 6.559], [5.842, 6.102, 6.597], [2.51, 2.918, 6.167], [4.596, 0.791, 8.942], [2.173, 9.945, 11.176], [0.59, 2.769, 7.913], [10.373, 3.712, 5.616], [1.961, 6.339, 14.52], [10.183, 8.895, 5.267], [6.608, 8.823, 13.168], [4.444, 0.846, 10.476], [5.01, 8.636, 17.812], [9.723, 4.718, 22.911], [2.694, 0.942, 19.157], [8.02, 4.693, 19.457], [2.979, 2.3, 15.437], [0.974, 0.583, 23.204], [6.223, 8.491, 24.301], [2.719, 3.244, 24.303], [6.223, 9.965, 22.911], [6.613, 6.222, 18.909], [9.725, 2.195, 20.592], [6.222, 1.992, 22.718], [0.951, 0.874, 21.068], [4.454, 3.479, 20.582], [4.471, 1.948, 24.676], [0.973, 1.953, 24.676], [7.862, 0.852, 21.094], [6.152, 2.273, 20.56], [9.723, 3.246, 24.303], [2.724, 9.968, 22.917], [9.91, 7.339, 20.547], [6.22, 3.243, 24.302], [5.853, 9.135, 20.155], [0.973, 7.201, 24.676], [9.726, 8.495, 24.305], [4.44, 10.182, 19.106], [2.723, 1.995, 22.718], [4.459, 0.89, 21.026], [4.472, 0.581, 23.202], [4.47, 5.829, 23.196], [7.678, 10.085, 19.47], [6.226, 7.241, 22.714], [4.503, 6.452, 20.885], [7.969, 1.948, 24.674], [1.038, 10.016, 19.455], [10.42, 8.422, 18.792], [2.782, 2.348, 20.599], [7.974, 7.198, 24.67], [0.972, 5.834, 23.2], [6.396, 7.303, 20.608], [0.969, 4.395, 24.729], [7.958, 3.332, 20.933], [9.58, 0.628, 19.296], [9.666, 5.943, 18.922], [4.471, 4.389, 24.724], [0.885, 4.543, 18.56], [0.934, 6.035, 21.099], [9.729, 1.997, 22.719], [2.724, 8.493, 24.303], [8.2, 9.585, 17.609], [0.869, 0.368, 17.41], [8.042, 6.004, 21.086], [0.933, 8.606, 21.016], [7.971, 4.39, 24.725], [1.014, 3.359, 20.342], [9.725, 9.968, 22.916], [9.052, 5.587, 15.738], [2.867, 8.906, 19.496], [6.222, 4.715, 22.911], [2.548, 7.234, 20.6], [2.991, 8.063, 16.179], [4.474, 7.196, 24.67], [2.722, 7.244, 22.716], [9.733, 7.247, 22.717], [9.492, 3.401, 18.881], [7.972, 5.83, 23.198], [8.203, 8.45, 20.5], [2.72, 4.717, 22.914], [7.972, 0.579, 23.203], [4.475, 9.638, 24.728], [7.971, 9.64, 24.728], [0.975, 9.643, 24.733], [2.288, 1.789, 17.167], [4.6, 4.887, 16.198], [0.777, 3.264, 16.982], [7.366, 7.853, 15.45], [4.984, 2.848, 15.054], [4.559, 4.966, 18.524], [2.509, 5.885, 19.082], [5.14, 9.292, 15.226], [6.157, 0.93, 18.982], [8.993, 0.042, 13.054], [2.846, 3.353, 18.452], [9.214, 7.559, 17.004], [3.728, 0.107, 17.055], [6.404, 3.6, 18.871], [1.063, 6.052, 16.888], [9.319, 1.147, 17.028], [4.174, 6.13, 14.296], [0.446, 4.475, 15.014], [7.633, 5.992, 14.135]]}, "structure_after_r2SCAN": {"cell_angstrom": [10.5, 10.5, 30.0], "elements": "Si Si Si O O Si O Si O O O O O Si O Si O Si O O O Si O O Si O O O O O Si Si Si O Si Si O Si O O O O Si O Si O O O O O Si Si O O O Si Si O O O Si O O Si O O O O O O O O O O Hf O Hf Hf Hf O O Hf O O O O O O Hf Hf O Hf Hf O O Hf Hf O O Hf Hf Hf O O O Hf O Hf O Hf Hf O O O O O Hf O O Hf O O O O O O O O O O Hf O O O O O Hf O O Hf O O O Hf O O O Pb Th O O O Pb O Th O O O Pb Pb Pb Pb", "tags": "011111111000010101011101111100100011001111100111110000000001000010010111211122221121122112212122121221212111221211121122111121211211222121222221111111111111111111", "positions_angstrom": [[6.223, 4.49, 6.636], [5.963, 4.186, 9.765], [8.448, 2.595, 10.748], [2.311, 4.656, 11.5], [6.895, 10.241, 10.958], [1.366, 5.698, 10.682], [1.052, 5.009, 9.252], [9.426, 7.238, 11.584], [10.414, 5.952, 11.387], [4.187, 0.811, 5.985], [7.568, 8.087, 6.087], [6.368, 3.982, 8.164], [7.666, 4.291, 5.888], [4.17, 9.369, 16.502], [9.73, 7.758, 7.568], [3.376, 0.487, 11.615], [4.166, 2.169, 8.179], [6.733, 9.347, 14.811], [9.373, 4.705, 7.822], [8.675, 2.034, 12.22], [0.39, 8.457, 15.621], [1.623, 7.437, 15.802], [4.89, 8.663, 6.44], [8.109, 7.19, 10.585], [5.829, 9.389, 11.886], [5.941, 5.772, 10.008], [9.001, 7.368, 13.102], [2.968, 2.02, 12.037], [3.679, 10.112, 8.279], [10.27, 10.38, 7.296], [7.441, 0.103, 9.436], [9.988, 9.17, 8.309], [6.169, 7.696, 6.896], [6.127, 0.39, 8.46], [6.577, 7.231, 10.008], [3.549, 3.601, 11.765], [9.416, 6.224, 5.538], [9.2, 7.764, 6.033], [9.737, 3.419, 10.196], [4.248, 4.093, 13.137], [4.45, 10.084, 12.468], [10.367, 8.556, 11.198], [1.34, 8.7, 10.481], [8.571, 9.499, 8.986], [10.389, 3.931, 8.835], [5.565, 8.071, 10.99], [8.267, 1.46, 9.597], [7.131, 3.539, 10.666], [2.035, 7.216, 10.57], [7.725, 0.121, 14.826], [9.216, 4.729, 6.192], [3.746, 9.859, 6.658], [6.428, 7.874, 8.519], [5.076, 3.48, 6.03], [2.205, 9.547, 6.118], [0.645, 10.102, 5.962], [0.906, 2.618, 6.293], [0.977, 9.071, 8.93], [0.717, 1.18, 5.49], [4.553, 3.665, 10.456], [3.995, 2.358, 6.559], [5.842, 6.102, 6.597], [2.51, 2.918, 6.167], [4.596, 0.791, 8.942], [2.17, 9.958, 11.172], [0.59, 2.769, 7.913], [10.373, 3.712, 5.616], [1.965, 6.491, 14.506], [10.183, 8.895, 5.267], [6.649, 8.971, 13.196], [4.432, 0.866, 10.469], [4.954, 8.899, 17.812], [9.612, 5.04, 22.878], [2.583, 1.208, 19.111], [7.907, 4.972, 19.431], [2.839, 2.5, 15.382], [0.863, 0.905, 23.172], [6.112, 8.814, 24.268], [2.608, 3.567, 24.271], [6.112, 10.288, 22.879], [6.471, 6.476, 18.903], [9.615, 2.481, 20.555], [6.111, 2.315, 22.686], [0.86, 1.187, 21.032], [4.346, 3.765, 20.541], [4.36, 2.271, 24.644], [0.861, 2.276, 24.644], [7.749, 1.148, 21.048], [6.045, 2.554, 20.524], [9.611, 3.569, 24.271], [2.613, 10.29, 22.885], [9.803, 7.627, 20.52], [6.108, 3.566, 24.27], [5.742, 9.429, 20.156], [0.862, 7.524, 24.644], [9.614, 8.818, 24.273], [4.336, 10.449, 19.082], [2.612, 2.318, 22.685], [4.346, 1.183, 20.985], [4.361, 0.904, 23.17], [4.359, 6.152, 23.164], [7.568, 10.364, 19.439], [6.114, 7.564, 22.682], [4.388, 6.746, 20.87], [7.857, 2.271, 24.642], [0.934, 10.294, 19.438], [10.382, 8.666, 18.754], [2.671, 2.628, 20.558], [7.862, 7.521, 24.637], [0.861, 6.157, 23.168], [6.279, 7.592, 20.579], [0.857, 4.718, 24.697], [7.843, 3.63, 20.915], [9.479, 0.892, 19.281], [9.557, 6.222, 18.869], [4.36, 4.712, 24.692], [0.787, 4.811, 18.534], [0.817, 6.334, 21.067], [9.617, 2.32, 22.687], [2.612, 8.816, 24.271], [8.135, 9.824, 17.59], [0.747, 0.617, 17.357], [7.94, 6.3, 21.05], [0.805, 8.915, 20.998], [7.86, 4.713, 24.693], [0.917, 3.658, 20.312], [9.614, 10.29, 22.884], [9.039, 5.776, 15.792], [2.771, 9.18, 19.486], [6.11, 5.038, 22.879], [2.447, 7.51, 20.569], [3.032, 8.249, 16.098], [4.363, 7.519, 24.637], [2.61, 7.567, 22.684], [9.622, 7.57, 22.685], [9.387, 3.68, 18.869], [7.86, 6.152, 23.166], [8.09, 8.72, 20.427], [2.608, 5.04, 22.882], [7.861, 0.902, 23.171], [4.364, 9.961, 24.696], [7.86, 9.962, 24.696], [0.864, 9.966, 24.701], [2.162, 2.03, 17.132], [4.513, 5.013, 16.163], [0.675, 3.516, 16.963], [7.32, 7.992, 15.48], [4.888, 2.957, 15.072], [4.46, 5.204, 18.5], [2.42, 6.146, 19.073], [5.186, 9.582, 15.249], [6.049, 1.2, 18.935], [9.107, 0.045, 13.055], [2.754, 3.611, 18.413], [9.237, 7.808, 16.974], [3.628, 0.328, 17.013], [6.303, 3.855, 18.841], [1.042, 6.306, 16.867], [9.163, 1.342, 16.955], [4.16, 6.235, 14.272], [0.397, 4.675, 14.993], [7.596, 6.103, 14.206]]}, "run_times": ["melt and quench of 2 cells with the learned potential PET-MAD, 64 runs (162 atoms): 2,107 to 6,017 s each on 4 vCPUs (AMD EPYC, Intel Xeon).", "r²SCAN relaxation, 128 runs (162 atoms): 150 to 1,161 s each on 16 vCPUs (AMD EPYC, Intel Xeon).", "HSE06 single point, 4 runs (162 atoms): 513 to 1,019 s each on 16 vCPUs (AMD EPYC, Intel Xeon)."]}